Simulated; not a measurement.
{"formula": "Zn2Sc2O5", "space_group": "R3m", "property": "vacancy", "of": {"defect": "Sc vacancy", "site": ["Sc", "3a", 0, 0, 0.4138], "charge": 0}, "method": {"name": "r²SCAN supercell, relaxed in a fixed cell", "program": "dft", "known_error": "In 25 pure metals the vacancy's energy was 0.3 eV from the measured one on average and up to 1.1 eV off, and five vacancies other than O's in compounds with a gap were 0.2 to 1.1 eV too low; no alloy or metallic compound was checked, and of magnetic compounds only two oxides, whose O vacancies were 0.3 and 0.9 eV too high."}, "notes": ["It is in a supercell of 81 atoms that repeats every 10.0 Å.", "In the compound the chemical potential of Sc is at most its element's, and wherever it is lower, the vacancy costs less by as much.", "Only the neutral defect was calculated, though in a crystal with a gap a charged one may cost less.", "An element's sites are numbered in the order in which the structure lists them.", "The remaining notes are on the crystal's structure and ground state.", "The gap in r²SCAN is typically 20 to 30% too narrow, by our tests."], "caution": "Some of these results are doubtful; see the notes after them.", "values": {"formation_energy_with_its_atom_put_in_its_element_eV": 11.97, "the_same_with_no_atom_moved_eV": 13.23, "element_as": "hcp Sc (space group P6_3/mmc, ferromagnetic in r²SCAN, unlike the real metal; the moments lower that metal by about 40 meV per Sc atom)", "change_of_net_moment_muB": 3.0}, "structure": {"cell": {"a": 3.341, "c": 34.065}, "sites": [["Zn", "3a", 0, 0, 0], ["Zn", "3a", 0, 0, 0.1607], ["Sc", "3a", 0, 0, 0.4138], ["Sc", "3a", 0, 0, 0.5801], ["O", "3a", 0, 0, 0.0808], ["O", "3a", 0, 0, 0.2181], ["O", "3a", 0, 0, 0.3516], ["O", "3a", 0, 0, 0.4765], ["O", "3a", 0, 0, 0.9427]], "relaxed_in": "r²SCAN", "starting_structure": "a calculated one from the Alexandria database"}, "ground_state": {"method": "r²SCAN", "program": "dft", "energy_above_hull_meV_per_atom": 106, "magnetic_order": "none"}, "notes_on_the_results": {"notes": ["Of the sites that DFT relaxed, the cheapest is Sc1.", "Relaxing moves the nearest atoms: 5 O by between 0.05 Å inwards and 0.83 Å outwards. The distances that shorten by 0.4 Å or more, to under 3.6 Å, are 1 O–Sc from 3.53 to 2.28 Å, 3 O–Zn from 2.72 to 2.13 Å and 3 O–O from 3.20 to 2.62 Å.", "The crystal's gap in r²SCAN is 3.04 eV, and the vacancy leaves 3.0 empty states about 0.3 eV above the valence band.", "Many real oxides, nitrides and halides trap a hole on one or two anions beside a cation's vacancy, and a functional without exact exchange tends to spread it. So such a vacancy's empty levels may lie much deeper in the gap, and nothing here shows that it is a shallow acceptor.", "A learned potential (PET-OMat) gave DFT its first guess. It also pushed the atoms around this vacancy to look for other minima, and the lowest that it reached in that way led DFT to a higher form. From the undistorted crystal, DFT reached the same energy. Six further starting structures for DFT, on one of the sites, had a new bond between two of the vacancy's anions, or one anion moved into the empty site. Those gave no clearly lower form. Also relaxed: Sc1 from a pushed guess, 0.38 eV higher (its largest move is O's 0.77 Å and its shortest new contact is O–O at 1.49 Å); Sc1 from a starting structure with bonded anions, 0.42 eV higher (its largest move is O's 0.78 Å and its shortest new contact is O–O at 1.50 Å); Sc1 from a starting structure with an anion in the empty site, 0.44 eV higher (its largest move is O's 1.13 Å and its shortest new contact is O–O at 1.38 Å); Sc1 from a starting structure with bonded anions, 1.23 eV higher. A further site was relaxed only with that potential, which puts Sc2 higher, though it can misrank them."]}, "run_times": {"this_property": ["The learned potential PET-OMat, relaxations of a supercell with a vacancy (80 atoms, 2 defect positions): 48 s on 16 vCPUs (AMD EPYC).", "r²SCAN relaxation in a fixed cell, 19 runs (9 k-points): from 38 s (80 atoms, 7 steps) to 3.1 min (80 atoms, spin-polarised, 12 steps) on 16 vCPUs (AMD EPYC), summing to 30 min.", "r²SCAN single point, 23 runs (80 atoms, spin-polarised): from 37 s to 2.5 min (both of those: 9 k-points) on 16 vCPUs (AMD EPYC), summing to 21 min.", "r²SCAN single point, 2 runs (9 atoms): 7 s (81 k-points) and 12 s (162 k-points) on 4 vCPUs (Intel Xeon 6975P-C).", "Together these used 14 vCPU-hours.", "Its runs, timed or not, include those on the perfect crystal, but not any shared ones behind its element's energy."]}}